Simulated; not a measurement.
{"formula": "AgVF5", "space_group": "C2/c", "property": "orbital make-up of the electronic states", "method": {"name": "r²SCAN+U (U = 1 eV on V), with Löwdin's projections of the states", "program": "our DFT code", "known_error": "In our tests on eleven compounds of Cr to Ni, VASP's U, which acts on other orbitals than our DFT code's, gave the d states 1 to 9 points more of the valence edge, in one made the lowest empty state another band's, and moved the d states' centre up by up to 0.4 eV and the anion's p down by up to 0.6 in the five where those were compared, while another choice of orbitals often changes a share by 10 to 60% of itself."}, "notes": ["Our DFT code projects the states on free atoms' orbitals, made orthogonal by Löwdin's method, and our own script averages over energy, so counts and shares are approximate.", "A shell's centre is the mean energy of the middle 80% of its filled states, over all its element's atoms, and its marks are the means around their 10% and 90% points. Its count includes its share of the bonds, so a formally empty shell has one too.", "What a shell has below the lowest energy that is counted, as in the 2s bands of N, O and F, is left out, so its count can be short.", "Energies are from the valence-band top, and states are counted down to −12 eV. A shell may have gaps between its marks, so its centre is a mean and needn't be a level. Weight in a distant band can pull a mark far out, and the centre too.", "The U lowers the filled states of the shell that it acts on and raises the empty ones, so these figures depend on its size.", "The shares of the highest filled and the lowest empty state are means over any states that are degenerate with them. Those within 0.3 eV can differ, since a flatter band nearby can outweigh that state.", "The rest of the states lies in shells that aren't named, such as most elements' outer s, or in no orbital, as between the atoms. Most metals' empty p shells aren't projected on, so their neighbours' counts and shares take in part of that weight.", "The remaining notes are on the crystal's structure and ground state.", "In our tests on five chlorides and bromides, the gap in r²SCAN with a U was up to 1.5 eV too narrow. We have tested no fluoride, whose gap may be several eV too narrow.", "r²SCAN+U can choose the wrong magnetic order, or give one to a crystal that really has none.", "A U can give moments to a compound with one d electron that really has none, as it does the metal SrVO₃, and VO₂, whose ions really pair."], "caution": "The crystal's structure or ground state is in some doubt; see the notes after the results.", "structure": {"cell": {"a": 8.879, "b": 6.523, "c": 7.658, "beta": 112.26}, "sites": [["Ag", "4e", 0, 0.5201, 0.25], ["V", "4a", 0, 0, 0], ["F", "4e", 0, 0.9609, 0.25], ["F", "8f", 0.0529, 0.2764, 0.5018], ["F", "8f", 0.2089, 0.0678, 0.0999]], "relaxed_in": "r²SCAN+U (U = 1 eV on V)", "starting_structure": "a calculated one from the Open Quantum Materials Database"}, "values": {"filled_shells": {"Ag 4d": {"electrons_per_atom": 9.9, "centre_eV": -0.81, "lower_mark_eV": -2.1, "upper_mark_eV": -0.3}, "V 3d": {"electrons_per_atom": 2.7, "centre_eV": -4.45, "lower_mark_eV": -6.8, "upper_mark_eV": -0.6}, "F 2p": {"electrons_per_atom": 5.5, "centre_eV": -4.64, "lower_mark_eV": -6.4, "upper_mark_eV": -3.2}}, "shares_within_0.3_eV_of_the_valence_band_top_percent": {"Ag 4d": 65, "F 2p": 20, "V 3d": 13, "the rest": 1}, "shares_within_0.3_eV_of_the_conduction_band_bottom_percent": {"V 3d": 79, "F 2p": 19, "Ag 4d": 1, "the rest": 2}, "shares_of_the_highest_filled_state_percent": {"Ag 4d": 57, "F 2p": 24, "V 3d": 18, "the rest": 1}, "shares_of_the_lowest_empty_state_percent": {"V 3d": 80, "F 2p": 18, "the rest": 2}}, "ground_state": {"method": "r²SCAN+U", "program": "our DFT code", "energy_above_hull_meV_per_atom": 0, "magnetic_order": "antiferromagnetic", "kind_of_order_is_decided_in_this_method": false}, "notes_on_the_results": {"notes": ["The remaining notes are on the crystal's structure and ground state.", "The magnetic order is undecided, since the lowest states are too close to rank with confidence.", "The gap depends on the order: in r²SCAN+U and on the same k-points, another state, with a net moment of 1.0 μB per formula unit, has a gap that is 0.19 eV narrower.", "The electrons with a U may settle in several states, and this is the lowest that a search found in this cell."]}, "run_times": {"this_property": ["Our DFT code, r²SCAN+U single point with density of states (14 atoms, 144 k-points, 968-point k-mesh for the density of states, spin-polarised): 91 s on 16 vCPUs (AMD EPYC)."]}}